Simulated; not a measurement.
{"step": "AlHCl2* → AlCl2* + H*", "face": "Ru(0001)", "about": "Part of a network of reactions for the thermal atomic layer deposition of Ru on itself. The slab was cut from the crystal at rev-vdW-DF2's lattice (a = 2.711, c = 4.276 Å), and is 6.4 Å thick, with its lowest 50% of atoms held. In rev-vdW-DF2's tests of this slab with Cl, CO and an adatom, a finer k-mesh than the energies' moved an energy of adsorption by up to 0.01 eV (0.5%), a wider cell (where the site was the same) by 0.01 eV (0.6%), and more held layers by 0.07 eV (3.3%), where the percentages are of those energies' mean size.", "method": "Plane-wave PAW DFT in our DFT code. rev-vdW-DF2 made the structures and vibrations, from starts that learned potentials proposed, and r²SCAN+rVV10, optB88-vdW and RPBE are single points on those structures. optB88-vdW is close kin to rev-vdW-DF2, so their agreement shows little, and RPBE has no dispersion, so it binds large fragments too weakly. A star marks what is adsorbed. Each fragment is alone in its cell on a clean face, where a film that grows is crowded and rough. Energies are electronic, with no zero-point energy unless they say so. The slab is Ru64, with its lowest 32 atoms held, in a cell of 1.02 nm² by 22.5 Å, with a dipole correction. Its k-mesh is 2×2 shifted for structures and 3×3 shifted for energies, which are extrapolated from a Gaussian smearing of 0.2 eV. Each energy had a search for lower electronic states. rev-vdW-DF2's also tested for a magnet, and the other methods have spin only where it found one. Wavenumbers are with the slab held still, so by the reduced mass the stretch of a bond to one of its atoms is too low, by up to about half where that atom is much the lighter. Reactants and products are each at their lowest found, and apart, from runs that aren't among those timed here. Free molecules and solids were relaxed in rev-vdW-DF2 too, in cells and meshes of their own, and each method has one cutoff for them and the slab. Atoms count as bonded within 1.22 times the sum of their covalent radii plus 0.1 Å, and hollows of different stacking aren't told apart.", "search": "The learned potential PET-MAD began 18 scans and 40 guesses with the bonds half made, and refined the lowest, which it also tried at 24 other places. Another learned potential climbed from 32 copies of the lowest tops. DFT tried 1 of the lowest paths, and a lower one may exist. Moves between sites and conformers are taken to be faster than the step. One calculator jumped between all these structures, which is the likely cause of any warning on its trajectory's energy.", "known_errors": ["Against 15 barriers of small molecules on Ru, Rh, Ir and NiAl, derived from measurements (three are those of functionals that match molecular beams, one of them RPBE), the mean absolute error was 0.41 eV (46% of the mean size) in rev-vdW-DF2, 0.50 (55%) in r²SCAN+rVV10, 0.35 (39%) in optB88-vdW and 0.16 (18%) in RPBE. On average rev-vdW-DF2 put the 7 from the gas 0.56 eV (77%) too low, the 5 splittings on the surface 0.29 eV (31%) too low and the 3 recombinations 0.28 eV (22%) too high. In rev-vdW-DF2, 29 differences between them of over 0.2 eV (0.87 on average) were 58% off, and 86% had the right sign. So rev-vdW-DF2 missed our pass mark (0.2 eV and 25%, with differences under 50% off and 85% right in sign). RPBE met it. Trends between faces are barely tested. No measured case had a halogen, a precursor or a large ligand, or was on Mo or a silicide.", "In all 26 whole reactions that were checked against tabulated enthalpies (of metal halides, carbonyls and RuO₄), all four methods put the way from the gaseous precursor to the film too far uphill, by a mean 1.6 to 1.9 eV a molecule (47% to 57% of the mean size). Their spread doesn't show this error, and how it's shared among the steps is unknown.", "A random 162 steps were searched again on PET-MAD alone, about three times as hard and from another seed. In rev-vdW-DF2 its top was over 0.1 eV lower (about 14% of a typical barrier) in 24, and that much higher in 11. Only 10 of the lower ones were converged saddles that lead to the products, and those were at most 0.5 eV lower.", "As a test of the program alone, VASP made r²SCAN+rVV10 single points on the same structures for 1099 steps of smaller fragments without spin. Its barriers differed from our DFT code's by a mean 0.004 eV (0.6% of their mean size), and by at most 0.03."], "outcome": "The top is a saddle that was converged on DFT's forces, with a negative curvature along its mode. DFT relaxations from its two sides gave the structures before and after it. Those could stop at 0.05 eV/Å, so either may be a shelf and no true minimum.", "top_above_the_reactants_eV": {"rev-vdW-DF2": 0.07, "r²SCAN+rVV10": 0.09, "optB88-vdW": 0.09, "RPBE": 0.08, "range": "0.02 eV, of values near zero (0.02 eV without RPBE)"}, "top_above_the_free_molecule_eV": {"rev-vdW-DF2": -2.86, "r²SCAN+rVV10": -3.26, "optB88-vdW": -2.76, "RPBE": -1.95, "range": "1.31 eV, 48% of their mean size (0.50 eV without RPBE)", "signs": "agree"}, "reaction_energy_eV": {"rev-vdW-DF2": 0.03, "r²SCAN+rVV10": 0.06, "optB88-vdW": 0.06, "RPBE": 0.04, "range": "0.03 eV, of values near zero (0.03 eV without RPBE)", "signs": "too near zero to tell"}, "rates": {"about": "By transition-state theory, at kT/h over the highest in free energy of the top and the two sides, with no tunnelling, diffusion or count of equivalent paths. Where two fragments meet, a constant is per site, and is to be multiplied by both coverages. The adsorbate's atoms vibrate harmonically on a rigid slab, with imaginary modes and those under 50 cm⁻¹ raised to that, which understates the entropy of what is loosely bound.", "°C": [200, 300, 400], "forward": {"rev-vdW-DF2_zero_point_change_to_the_top_eV": -0.07, "rev-vdW-DF2_prefactor_over_the_top_at_300_°C_per_s": "2.0e+13", "log10_rate_constant_per_s": {"rev-vdW-DF2": [13.0, 13.1, 13.1], "r²SCAN+rVV10": [12.7, 12.8, 13.0], "optB88-vdW": [12.7, 12.9, 13.0], "RPBE": [12.9, 13.0, 13.1], "range": [0.3, 0.3, 0.1], "range_without_RPBE": [0.3, 0.3, 0.1]}}, "backward": {"rev-vdW-DF2_zero_point_change_to_the_top_eV": -0.05, "rev-vdW-DF2_prefactor_over_the_top_at_300_°C_per_s": "1.4e+13", "log10_rate_constant_per_s": {"rev-vdW-DF2": [12.9, 13.0, 13.1], "r²SCAN+rVV10": [13.0, 13.1, 13.1], "optB88-vdW": [13.0, 13.1, 13.1], "RPBE": [13.0, 13.1, 13.1], "range": [0.1, 0.1, 0.0], "range_without_RPBE": [0.1, 0.1, 0.0]}}, "from_the_gas": {"about": "Of an ideal gas that is trapped at every collision, and then either leaves or takes this step, on 15 sites a nm².", "collisions_per_site_and_s_at_10_Pa": [8100.0, 7400.0, 6800.0], "log10_chance_per_collision": {"rev-vdW-DF2": [0.0, 0.0, 0.0], "r²SCAN+rVV10": [0.0, 0.0, 0.0], "optB88-vdW": [0.0, 0.0, 0.0], "RPBE": [0.0, 0.0, 0.0], "range": [0.0, 0.0, 0.0], "range_without_RPBE": [0.0, 0.0, 0.0]}}}, "in_rev-vdW-DF2": {"apart": {"AlHCl2*": "Al to 3 Ru; Cl to 1 Ru; H to 1 Ru", "AlCl2*": "Al to 3 Ru; Cl to 1 Ru", "H*": "H to 3 Ru"}, "along_the_path": {"before": {"eV_against_the_top_on_the_structures_mesh": -0.07, "parting_Al1–H4_Å": 1.9, "bonded": "Al to 3 Ru; Cl to 1 Ru; H to 1 Ru"}, "top": {"eV_against_the_top_on_the_structures_mesh": 0.0, "parting_Al1–H4_Å": 2.48, "bonded": "Al to 3 Ru; Cl to 1 Ru; H to 1 Ru"}, "after": {"eV_against_the_top_on_the_structures_mesh": -0.07, "parting_Al1–H4_Å": 3.08, "bonded": "Al to 3 Ru; Cl to 1 Ru; H to 3 Ru"}}, "at_the_top": {"bonds_to_the_slab_Å": {"Al1–Ru(s)": [2.5, 2.56, 2.97], "Cl3–Ru(s)": [2.49], "H4–Ru(s)": [1.7]}, "own_bonds_Å": {"Al1–Cl2": 2.11, "Al1–Cl3": 2.28}, "bader_charge_e": 0.33, "bader_charges_e": {"Al1": 2.01, "Cl2": -0.8, "Cl3": -0.67, "H4": -0.21}, "work_function_eV": {"clean": 5.3, "with_it": 5.69}, "d_band_centre_of_the_bonded_atoms_when_clean_eV": -1.46, "largest_move_of_a_slab_atom_Å": 0.07, "wavenumbers_cm-1": "345i 39 47 63 90 156 184 196 207 330 532 1638", "structure_Å": "Al1 0.00 0.00 2.10; Cl2 0.03 -1.02 3.95; Cl3 -0.04 2.24 2.53; H4 -2.36 -0.28 1.41; Ru(s) -1.37 -0.26 0.03; Ru(s) 1.44 -0.25 0.01; Ru(s) 0.04 2.14 0.04"}}, "notes": ["No barrier was sought between the gas and its adsorbed state."], "run_times": ["a search for a fragment's poses with the learned potential PET-MAD (68 atoms): 278 s on 16 vCPUs (AMD EPYC).", "a search for a step's saddles with the learned potential PET-MAD (68 atoms): 578 s on 16 vCPUs (Intel Xeon).", "rev-vdW-DF2 search for a saddle and its ends in our DFT code, with the learned potential PET-MAD choosing the steps (68 atoms): 350 s on 16 vCPUs (AMD EPYC).", "rev-vdW-DF2 relaxation of a slab in our DFT code (64 atoms): 29 s on 16 vCPUs (AMD EPYC).", "rev-vdW-DF2 single point on a slab in our DFT code, with a search for lower electronic states, 3 runs (64 to 68 atoms): 16 to 619 s each on 16 vCPUs (AMD EPYC, Intel Xeon).", "r²SCAN+rVV10 single point on a slab in our DFT code, with a search for lower electronic states, 2 runs (64 to 68 atoms): 128 to 130 s each on 16 vCPUs (AMD EPYC).", "optB88-vdW single point on a slab in our DFT code, with a search for lower electronic states, 2 runs (64 to 68 atoms): 32 to 173 s each on 16 vCPUs (AMD EPYC, Intel Xeon).", "RPBE single point on a slab in our DFT code, with a search for lower electronic states, 2 runs (64 to 68 atoms): 24 to 33 s each on 16 vCPUs (AMD EPYC).", "searches for saddles and their ends with a learned potential, and not DFT (68 atoms): 13 s on one shared H100.", "rev-vdW-DF2 force constants of an adsorbate by finite differences in our DFT code (68 atoms): 382 s on 16 vCPUs (Intel Xeon)."]}